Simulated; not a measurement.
{"formula": "Cs2CrF6", "space_group": "Fm-3m", "property": "orbital make-up of the electronic states", "method": {"name": "r²SCAN+U (U = 1 eV on Cr), with Löwdin's projections of the states", "program": "our DFT code", "known_error": "In our tests on eleven compounds of Cr to Ni, VASP's U, which acts on other orbitals than our DFT code's, gave the d states 1 to 9 points more of the valence edge, in one made the lowest empty state another band's, and moved the d states' centre up by up to 0.4 eV and the anion's p down by up to 0.6 in the five where those were compared, while another choice of orbitals often changes a share by 10 to 60% of itself."}, "notes": ["Our DFT code projects the states on free atoms' orbitals, made orthogonal by Löwdin's method, and our own script averages over energy, so counts and shares are approximate.", "A shell's centre is the mean energy of the middle 80% of its filled states, over all its element's atoms, and its marks are the means around their 10% and 90% points. Its count includes its share of the bonds, so a formally empty shell has one too.", "What a shell has below the lowest energy that is counted, as in the 2s bands of N, O and F, is left out, so its count can be short.", "Energies are from the valence-band top, and states are counted down to −12 eV, or −17 for Cs 5p. A shell may have gaps between its marks, so its centre is a mean and needn't be a level. Weight in a distant band can pull a mark far out, and the centre too.", "The U lowers the filled states of the shell that it acts on and raises the empty ones, so these figures depend on its size.", "The shares of the highest filled and the lowest empty state are means over any states that are degenerate with them. Those within 0.3 eV can differ, since a flatter band nearby can outweigh that state.", "The rest of the states lies in shells that aren't named, such as most elements' outer s, or in no orbital, as between the atoms. Most metals' empty p shells aren't projected on, so their neighbours' counts and shares take in part of that weight.", "The empty d shell of Cs isn't projected on, so the other atoms' shares take in part of that weight.", "These states are calculated without spin–orbit coupling, which would split Cs 5p.", "The remaining notes are on the crystal's structure and ground state.", "In our tests on five chlorides and bromides, the gap in r²SCAN with a U was up to 1.5 eV too narrow. We have tested no fluoride, whose gap may be several eV too narrow.", "r²SCAN+U can choose the wrong magnetic order, or give one to a crystal that really has none."], "caution": "The crystal's structure or ground state is in some doubt; see the notes after the results.", "values": {"filled_shells": {"Cs 5p": {"electrons_per_atom": 6.0, "centre_eV": -5.5, "lower_mark_eV": -5.9, "upper_mark_eV": -4.1}, "Cr 3d": {"electrons_per_atom": 3.7, "centre_eV": -3.2, "lower_mark_eV": -5.1, "upper_mark_eV": 0.0}, "F 2p": {"electrons_per_atom": 5.6, "centre_eV": -2.85, "lower_mark_eV": -4.6, "upper_mark_eV": -1.8}}, "shares_within_0.3_eV_of_the_valence_band_top_percent": {"Cr 3d": 54, "F 2p": 41, "the rest": 5}, "shares_within_0.3_eV_of_the_conduction_band_bottom_percent": {"Cr 3d": 70, "F 2p": 26, "the rest": 5}, "shares_of_the_highest_filled_state_percent": {"Cr 3d": 52, "F 2p": 43, "the rest": 5}, "shares_of_the_lowest_empty_state_percent": {"Cr 3d": 70, "F 2p": 24, "the rest": 6}, "other_spins_edge_below_the_valence_band_top_eV": 1.66, "other_spins_edge_above_the_conduction_band_bottom_eV": 1.49, "top_and_bottom_have_opposite_spins": false}, "structure": {"cell": {"a": 8.959}, "sites": [["Cs", "8c", 0.25, 0.25, 0.25], ["Cr", "4a", 0, 0, 0], ["F", "24e", 0.2044, 0, 0]], "relaxed_in": "r²SCAN+U (U = 1 eV on Cr)", "starting_structure": "a calculated one from the Materials Project"}, "ground_state": {"method": "r²SCAN+U", "program": "our DFT code", "energy_above_hull_meV_per_atom": 0, "magnetic_order": "ferromagnetic", "kind_of_order_is_decided_in_this_method": false}, "notes_on_the_results": {"notes": ["The highest energy at which Cs 5p holds most of the states is −5.16 eV, and the next band begins 0.35 eV above that.", "The remaining notes are on the crystal's structure and ground state.", "The magnetic order is undecided, since the lowest states are too close to rank with confidence.", "The electrons with a U may settle in several states, and this is the lowest that a search found in this cell."]}, "run_times": {"this_property": ["Our DFT code, r²SCAN+U single point with density of states (9 atoms, 5×5×5 k-mesh, 11×11×11 k-mesh for the density of states, spin-polarised): 28 s on 16 vCPUs (AMD EPYC)."]}}